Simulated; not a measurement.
{"formula": "Mo5CrSi2", "space_group": "P-4m2", "property": "plasma frequency and Fermi velocity", "method": {"name": "r²SCAN", "program": "The DFT code and BoltzTraP2 26.3.1", "known_error": "In our tests on 28 metals, its plasma frequencies missed the measured ones by 13% in the median and were mostly too high, most of all in the magnets Fe and FeSn, at 1.7 and 2.6 times the measured."}, "notes": ["BoltzTraP2 interpolated the bands from 180 irreducible k-points. The sums over the Fermi surface are at 300 K, without spin–orbit coupling. The plasma frequency is Drude's, unscreened. All electrons are taken to have one mean free path λ, which isn't calculated. Correlations that make electrons heavier are left out.", "These are the figures of the magnetic order that is given, and can change much with that order.", "The remaining notes are on the crystal's structure and ground state.", "r²SCAN puts the magnetic metals Cr, Fe and Co too low in energy beside many of their compounds, so one that has been made can seem unstable, most of all where that element is among its competing phases.", "r²SCAN can give a metal moments that are too large, or that the real one lacks, and can choose the wrong order."], "structure": {"cell": {"a": 4.866, "c": 4.782}, "sites": [["Mo", "1a", 0, 0, 0], ["Mo", "4k", 0.2485, 0.5, 0.2494], ["Cr", "1d", 0, 0, 0.5], ["Si", "2g", 0, 0.5, 0.7435]], "relaxed_in": "r²SCAN", "starting_structure": "a calculated one from the Open Quantum Materials Database"}, "values": {"plasma_frequency_eV": 5.19, "rms_fermi_velocity_1e5_m_per_s": 5.55, "resistivity_times_mean_free_path_1e-16_ohm_m2": 10.3, "lowest_plasma_frequency_eV": 5.12, "highest_plasma_frequency_eV": 5.33, "resistivity_times_mean_free_path_along_best_axis_1e-16_ohm_m2": 9.86, "resistivity_times_mean_free_path_along_worst_axis_1e-16_ohm_m2": 10.6, "spin_polarisation_of_current_percent": 1}, "ground_state": {"method": "r²SCAN", "program": "dft", "energy_above_hull_meV_per_atom": 41, "magnetic_order": "ferromagnetic"}, "notes_on_the_results": {"notes": ["The plasma frequency is 5.12 eV in the ab plane and 5.33 along c, with a root mean square of 5.19.", "The resistivity times λ is 10.6 × 10⁻¹⁶ Ω m² in the ab plane and 9.86 along c, with a harmonic mean of 10.3.", "The mean plasma frequency is 3.69 eV for the majority spin and 3.66 eV for the minority spin, which add in squares. In these sums the two spins have 0.25 and 0.22 states per eV and atom, with root-mean-square velocities of 5.40 and 5.71 × 10⁵ m/s. With one relaxation time, the current's spin polarisation is 1%, in favour of the majority spin."]}, "run_times": {"this_property": ["r²SCAN single point with band energies, 3 runs (8 atoms, 768 k-points, spin-polarised): from 15 s (bands at 75 k-points) to 29 s (bands at 320 k-points) on 16 vCPUs (AMD EPYC), summing to 65 s.", "BoltzTraP2, band interpolation and Boltzmann transport, 2 runs (8 atoms, 12 bands): 5 s (75 irreducible k-points) and 6 s (180 irreducible k-points) on 4 vCPUs (AMD EPYC).", "Together these used 18 vCPU-minutes."]}}